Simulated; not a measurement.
{"material": "amorphous Ge₄₃Se₃₆Te₂₁", "nominal_atomic_percent": {"Ge": 43.0, "Se": 36.0, "Te": 21.0}, "how_its_cells_were_made": "A learned potential (a NEP) cooled 6 melts of about 100 atoms (starting temperature 1200 K) at 0.7 K/ps, under 0.3 GPa, and another, PET-MAD, annealed them. VASP, in r²SCAN+rVV10 without spin, then relaxed each glass's atoms and volume at 0 K. The melts were cooled under a load, which was chosen to bring six trial glasses near their measured densities. So fast a quench leaves more disorder than a real glass has, and the composition may really crystallise or unmix.", "cells": 6, "density": {"method": "The volume that VASP's r²SCAN+rVV10 gave after the learned potential's quench.", "known_error": "It was about 4% under the measured density in 32 chalcogenide glasses and films.", "g_per_cm3": 4.92}, "thermal_conductivity": {"method": "Calculated by the harmonic theory of Allen and Feldman, in r²SCAN+rVV10 without spin, by our plane-wave PAW DFT code. That relaxed each cell's atoms again at its volume, to 0.003 eV/Å, and found its force constants by perturbation theory, at 300 eV and Γ. They were interpolated to 4×4×4 wavevectors, with the long-ranged forces of the Born charges. A mode's diffusivity sums its couplings to the others by the heat flux, and we gave that sum's delta function a Gaussian's standard deviation of 0.37 to 0.38 meV, which is four spacings of the lower half of the modes. The modes have Bose–Einstein statistics, and the structure is frozen at every temperature. Anharmonicity, the long free paths of sound waves, any electrons' heat and a film's interfaces are left out.", "known_error": "It usually reads low, and it failed its check on changes. For about 35 chalcogenide glasses and films at room temperature, it gave a median of about 0.75 of the measured value, and 0.6 to 1.15 for eight in ten. Most bulk selenides read about 0.7, as did Ge₂Sb₂Te₅, the best-measured film, while one laboratory's films and two Te-rich glasses mostly read high. It followed the changes among bulk Ge–Ga–Se glasses, but among like tellurides it did worse than assuming none. Other temperatures are unchecked, and many such glasses soften or crystallise below 600 K.", "numerical_tests": "In tests on about ten chalcogenide cells, another k-point moved the value at 300 K by up to 4%, and the recommended 500 eV by about 1% at most. Leaving out the Born charges' forces lowered it by 2 to 6%. VASP's force constants, with our own sum, gave 7% more in one cell. Twice the atoms moved GeSe₂'s by −1 ± 3%.", "at_300_k_w_per_m_k": 0.166, "its_standard_error_over_the_cells": 0.006, "by_cell_at_300_k_w_per_m_k": {"1": 0.143, "2": 0.179, "3": 0.169, "4": 0.175, "5": 0.157, "6": 0.174}, "thermal_diffusivity_at_300_k_mm2_per_s": 0.122, "by_temperature_w_per_m_k": {"100 K": 0.151, "150 K": 0.16, "200 K": 0.163, "250 K": 0.165, "300 K": 0.166, "400 K": 0.167, "500 K": 0.167, "600 K": 0.168}, "notes_on_the_results": {"cautions": ["Cell 4: It had an imaginary mode of 14.0 cm⁻¹ at Γ, and was pushed along that and relaxed again."]}}, "minimum_thermal_conductivity": {"method": "Cahill and Pohl's formula, for comparison, with the speeds of sound from Voigt's averages of VASP's r²SCAN+rVV10 elastic constants. For those a learned potential proposed how the ions follow a strain.", "known_error": "It reads high. For about 35 chalcogenides, the value at 300 K was a median 1.3 times the measured one, and 1.1 to 2.1 for eight in ten. Such cells' Young's moduli average about 14% under the measured ones, so the speeds are probably a little low.", "longitudinal_and_transverse_speeds_km_per_s": [2.49, 1.37], "at_300_k_w_per_m_k": 0.3, "at_high_temperature_w_per_m_k": 0.31}, "thermodynamics": {"method": "Our harmonic sums over the same r²SCAN+rVV10 modes of our DFT code, at constant volume.", "known_error": "They weren't checked against measurements. They leave out anharmonicity, expansion, the glass transition and the configurational entropy.", "heat_capacity_j_per_g_k": {"100 K": 0.21, "150 K": 0.246, "200 K": 0.262, "250 K": 0.271, "300 K": 0.276, "400 K": 0.281, "500 K": 0.284, "600 K": 0.285}, "vibrational_entropy_at_300_k_j_per_k_and_mole_of_atoms": 42.3, "zero_point_energy_mev_per_atom": 24.6}, "vibrations": {"method": "Our sums over the same harmonic r²SCAN+rVV10 modes and Allen–Feldman diffusivities of our DFT code, with the cells pooled. A participation ratio is 1 where all atoms share a mode's energy equally.", "known_error": "They weren't checked against measurements. In four cells of various glasses, VASP's wavenumbers agreed within about 5 cm⁻¹ (root mean square). So small a cell describes the lowest band poorly, and overstates a localised mode's participation ratio.", "columns": ["per cent of the modes", "their mean diffusivity in mm²/s", "per cent of the conductivity at 300 K", "their mean participation ratio at Γ", "per cent of the infrared intensity at Γ, by the Born charges of every cell"], "by_wavenumber_per_cm": {"0 to 20": [2.1, 0.535, 9.4, 0.35, 0.6], "20 to 40": [7.9, 0.316, 21.2, 0.43, 2.0], "40 to 60": [11.0, 0.226, 21.3, 0.47, 3.4], "60 to 80": [12.7, 0.172, 18.6, 0.48, 4.7], "80 to 100": [11.3, 0.129, 12.3, 0.45, 5.6], "100 to 120": [7.4, 0.082, 5.1, 0.34, 5.7], "120 to 140": [5.5, 0.05, 2.3, 0.24, 7.3], "140 to 160": [6.2, 0.044, 2.3, 0.19, 10.2], "160 to 180": [6.3, 0.041, 2.1, 0.19, 10.8], "180 to 200": [6.3, 0.034, 1.7, 0.16, 10.6], "200 to 220": [5.1, 0.027, 1.1, 0.11, 9.5], "220 to 240": [5.1, 0.025, 1.0, 0.11, 9.1], "240 to 260": [5.0, 0.021, 0.8, 0.12, 8.6], "260 to 280": [4.3, 0.016, 0.5, 0.1, 6.7], "280 to 300": [2.9, 0.009, 0.2, 0.07, 3.6], "300 to 320": [0.9, 0.003, 0.0, 0.03, 1.6]}}, "dielectric_response": {"method": "Perturbation theory in r²SCAN+rVV10 by our DFT code, on one shifted k-point, with the ions' part from the harmonic modes at Γ. One soft mode can dominate that part in a cell, so these are medians over every cell.", "known_error": "These weren't checked against measurements, and defect levels in a quenched cell's gap can inflate them. In 99 chalcogenide cells the electronic constant was a median 6% above that of a method in VASP, and the static one 9%. In every cell, the program warned that the k-points may be too few for this response.", "electronic_dielectric_constant": 12.4, "static_dielectric_constant": 25.8, "mean_born_charges_e": {"Ge": 2.29, "Se": -1.92, "Te": -1.39}}, "run_times": ["r²SCAN+rVV10 relaxation, perturbation theory with a field and Allen–Feldman sums in our DFT code, 6 runs (100 atoms): 1,060 to 1,940 s each on 16 vCPUs (AMD EPYC)."]}